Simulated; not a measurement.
{"material": "amorphous Al₆₂Si₃₈ oxynitride with 50% N", "nominal_atomic_percent": {"Al": 26.36, "N": 28.74, "O": 28.74, "Si": 16.16}, "how_its_cells_were_made": "The learned potential PET-MAD-S 1.6 cooled 6 melts of about 100 atoms (starting temperature 3700 to 4000 K) at 82 to 88 K/ps, with its pressure corrected to DFT's, to 45% of their starting temperature, and then to 300 K in a few ps. VASP, in r²SCAN+rVV10 without spin, then relaxed each glass's atoms and volume at 0 K. Springs kept the hot anions from pairing. So fast a quench leaves more disorder than a real glass has, and the composition may really crystallise or unmix.", "cell": "Number 3 of 6. One cell's values scatter about the glass's.", "atoms_in_the_cell": {"Al": 27, "N": 29, "O": 29, "Si": 16}, "structure": {"method": "A learned potential's quench, last relaxed in r²SCAN+rVV10 by our DFT code.", "cubic_cell_side_angstrom": 10.386, "positions_angstrom": {"Al": [[9.34, 9.95, 4.74], [6.52, 5.5, 4.83], [8.59, 5.07, 6.88], [8.08, 8.07, 6.36], [9.51, 2.54, 5.45], [6.98, 8.2, 3.5], [10.26, 0.27, 1.62], [5.33, 2.92, 10.25], [2.94, 1.82, 8.22], [3.29, 6.6, 6.11], [9.09, 9.56, 9.14], [10.18, 2.85, 2.89], [3.71, 4.38, 7.09], [9.37, 4.72, 0.55], [1.7, 0.08, 4.48], [2.5, 3.12, 4.86], [5.99, 10.25, 5.07], [9.5, 7.73, 1.38], [0.99, 8.68, 6.76], [0.87, 4.94, 5.47], [3.57, 4.57, 9.85], [4.29, 1.64, 3.53], [10.26, 2.04, 9.94], [2.54, 7.21, 1.06], [6.33, 5.0, 2.06], [3.34, 7.39, 8.67], [5.7, 2.62, 6.37]], "N": [[3.67, 8.24, 2.03], [7.01, 9.85, 8.83], [2.23, 7.54, 7.2], [2.64, 4.78, 5.7], [8.17, 6.31, 5.47], [7.73, 4.22, 1.15], [1.31, 0.74, 0.32], [8.74, 7.75, 3.01], [6.87, 1.99, 10.13], [9.87, 8.37, 5.65], [7.57, 9.37, 4.92], [7.49, 5.56, 8.32], [5.85, 1.72, 4.7], [5.81, 4.48, 6.28], [0.41, 9.67, 8.34], [0.63, 3.23, 4.59], [0.41, 6.16, 4.23], [4.77, 8.58, 8.99], [9.41, 1.96, 1.29], [3.87, 0.82, 1.9], [4.75, 4.24, 1.19], [0.15, 0.27, 3.43], [4.37, 6.11, 7.62], [5.24, 9.35, 3.59], [10.32, 3.85, 9.68], [2.55, 5.57, 2.34], [3.54, 2.46, 9.91], [1.07, 2.22, 7.8], [9.14, 1.07, 8.77]], "O": [[2.14, 8.45, 10.07], [0.07, 4.92, 7.12], [9.45, 9.33, 0.58], [8.44, 3.49, 6.33], [2.52, 8.95, 4.37], [6.95, 7.52, 10.28], [3.17, 6.24, 10.1], [5.09, 10.1, 6.55], [5.18, 4.2, 8.95], [2.22, 2.93, 1.75], [8.61, 2.44, 3.91], [6.33, 6.47, 3.21], [5.95, 9.58, 1.04], [1.25, 0.03, 6.2], [9.41, 0.9, 6.1], [8.76, 7.92, 8.31], [6.45, 7.91, 6.94], [6.77, 1.9, 2.27], [3.94, 2.59, 6.93], [9.17, 6.46, 0.08], [4.24, 7.03, 4.71], [6.67, 1.76, 7.47], [6.6, 4.11, 3.67], [3.85, 3.41, 3.61], [10.32, 4.56, 2.11], [2.88, 1.39, 4.57], [2.4, 4.34, 8.44], [0.75, 7.11, 1.66], [2.91, 0.15, 8.6]], "Si": [[0.94, 5.79, 2.68], [3.82, 8.24, 3.75], [6.99, 2.53, 3.73], [9.44, 7.12, 4.47], [7.76, 2.51, 1.07], [1.73, 9.87, 9.45], [4.61, 9.66, 1.97], [5.86, 5.3, 7.81], [5.68, 9.13, 7.67], [0.81, 3.89, 8.27], [2.77, 1.64, 0.84], [6.08, 8.89, 9.98], [7.4, 1.2, 8.75], [3.36, 4.13, 2.21], [8.03, 6.81, 9.28], [0.15, 0.78, 7.4]]}}, "density": {"method": "The volume that VASP's r²SCAN+rVV10 gave after the learned potential's quench.", "known_error": "It was 4% from the measured density (root mean square) in 45 oxide glasses and dense films.", "g_per_cm3": 3.04}, "thermal_conductivity": {"method": "Calculated by the harmonic theory of Allen and Feldman, in r²SCAN+rVV10 without spin, by our plane-wave PAW DFT code. That relaxed the cell's atoms again at its volume, to 0.003 eV/Å, and found its force constants by perturbation theory, at 500 eV and Γ. They were interpolated to 4×4×4 wavevectors, with the long-ranged forces of the Born charges. A mode's diffusivity sums its couplings to the others by the heat flux, and we gave that sum's delta function a Gaussian's standard deviation of 1.6 meV, which is four spacings of the lower half of the modes. The modes have Bose–Einstein statistics, and the structure is frozen at every temperature. Anharmonicity, the long free paths of sound waves, any electrons' heat and a film's interfaces are left out.", "known_error": "It usually reads low, and it failed its check on films. For about 55 bulk oxide glasses at room temperature, it gave a median 0.8 of the measured value, and 0.65 to 1.1 for eight in ten. About a quarter of those were measured as diffusivities, which we multiplied by our own heat capacities. For 19 oxide and nitride films the median was 0.8 too, but that range was 0.5 to 1.6, and it predicted the changes between one laboratory's films no better than assuming none. In–Zn and In–Ga–Zn oxides read 0.45 to 0.75, and no oxide of Hf or Zr could be checked. Other temperatures are nearly unchecked, and the cold values can be much lower still, as Si₃N₄'s was at 100 K.", "cautions": ["Some of these results are doubtful; see the notes after them."], "at_300_k_w_per_m_k": 1.36, "along_x_y_and_z_at_300_k_w_per_m_k": [1.28, 1.37, 1.44], "by_temperature_w_per_m_k": {"100 K": 0.51, "150 K": 0.817, "200 K": 1.05, "250 K": 1.23, "300 K": 1.36, "400 K": 1.53, "500 K": 1.63, "600 K": 1.7}, "notes_on_the_results": {"cautions": ["In this cell, halving or doubling the Gaussian changes the value at 100 K by 12%."]}}, "dielectric_response": {"method": "Perturbation theory in r²SCAN+rVV10 by our DFT code, on a shifted 2×2×2 mesh, with the ions' part from the harmonic modes at Γ. One soft mode can dominate that part in a cell.", "known_error": "These weren't themselves checked against measurements. In 356 oxide cells both constants were a median 2% above those of a method in VASP, whose static constant erred by about 25% against measured oxides. That one was 1.6 to 1.8 times too high for five of nine films with much La or Zr, and only 0.4 to 0.6 of the four highest measured constants, those of Nb₂O₅, SrTa₂O₆, LaLuO₃ and a bismuth borate.", "electronic_dielectric_constant": 3.44, "static_dielectric_constant": 9.1, "mean_born_charges_e": {"Al": 2.76, "N": -2.31, "O": -1.98, "Si": 3.12}}, "run_times": ["r²SCAN+rVV10 relaxation, perturbation theory with a field and Allen–Feldman sums in our DFT code (101 atoms): 375 s on 16 vCPUs (AMD EPYC)."]}